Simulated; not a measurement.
{"formula": "Ca3Au3Ge", "space_group": "C2/m", "property": "Mössbauer parameters", "of": {"nucleus": "197Au"}, "method": {"name": "r²SCAN", "program": "dft", "known_error": "Those of linear gold(I) were 11 to 38% too small, and those of square-planar gold(III) up to 1.9 mm/s off, most of all where the measured one is near zero."}, "notes": ["Spin–orbit coupling is left out, which can move the gradients at and beside Au. In our tests it moved some heavy elements' by next to nothing, and Bi's in Bi₂Se₃ by over half.", "The line was fitted to shifts from −1.47 to +2.45 mm/s, so one outside that range may be further off."], "values": {"sites": {"Au1": {"isomer_shift_mm_per_s": null, "quadrupole_splitting_mm_per_s": 2.16, "Vzz_1e21_V_per_m2": 19.7, "asymmetry": 0.43, "Vzz_axis": "at 87° to its shortest bond (to Ge)"}, "Au2": {"isomer_shift_mm_per_s": null, "quadrupole_splitting_mm_per_s": 1.64, "Vzz_1e21_V_per_m2": 14.4, "asymmetry": 0.7, "Vzz_axis": "along b"}, "Au3": {"isomer_shift_mm_per_s": null, "quadrupole_splitting_mm_per_s": -2.71, "Vzz_1e21_V_per_m2": -24.3, "asymmetry": 0.56, "Vzz_axis": "towards a neighbouring Ge"}}}, "structure": {"cell": {"a": 10.884, "b": 4.29, "c": 15.147, "beta": 109.08}, "sites": [["Ca", "4i", 0.0305, 0, 0.3901], ["Ca", "4i", 0.1056, 0, 0.9209], ["Ca", "4i", 0.2472, 0, 0.2333], ["Au", "4i", 0.3601, 0, 0.456], ["Au", "4i", 0.3848, 0, 0.9227], ["Au", "4i", 0.4704, 0, 0.7662], ["Ge", "4i", 0.2623, 0, 0.6102]], "relaxed_in": "r²SCAN", "starting_structure": "a calculated one from the Alexandria database"}, "ground_state": {"method": "r²SCAN", "program": "dft", "energy_above_hull_meV_per_atom": 59, "magnetic_order": "none"}, "notes_on_the_results": {"notes": ["The parameters are for atoms at rest. Velocities are for the γ ray of 77.3 keV. The splitting has the sign of eQVzz, for the ground level's tabulated quadrupole moment Q of +547 mb (Stone, IAEA, INDC(NDS)-0833, 2021). A site's number counts its element's sites in the structure's order.", "At Au1 the isomer shift comes out as +4.12 mm/s.", "At Au2 the isomer shift comes out as +6.35 mm/s.", "At Au3 the isomer shift comes out as +5.97 mm/s.", "By Löwdin's projections in the DFT code, Au1's d orbitals hold 9.60 electrons, and dxy + dx²−y² − (dxz + dyz)/2 − dz² is −0.03, with z along the axis of Vzz; Au2's d orbitals hold 9.72 electrons, and dxy + dx²−y² − (dxz + dyz)/2 − dz² is −0.01, with z along the axis of Vzz; Au3's d orbitals hold 9.68 electrons, and dxy + dx²−y² − (dxz + dyz)/2 − dz² is +0.04, with z along the axis of Vzz. These counts move charge from anions to cations, so they compare only between sites with like neighbours, and to about 0.03 electron. A positive imbalance makes Vzz more positive, but uneven p orbitals, which aren't counted, often outweigh it.", "The isomer shift is against a source in Pt, from the density at the nucleus by a straight line that is fitted to the measured shifts of 12 sites. It misses those by nearly a fifth of their range, so the shift isn't given as a value."]}, "run_times": {"this_property": ["r²SCAN single point with electric field gradients (14 atoms, 720 k-points): 87 s on 16 vCPUs (Intel Xeon).", "r²SCAN single point with electric field gradients on a coarser k-mesh as a check (14 atoms, 288 k-points): 1.7 min on 4 vCPUs (Intel Xeon).", "r²SCAN single point (14 atoms, 288 k-points): 51 s on 16 vCPUs (Intel Xeon).", "Together these used 44 vCPU-minutes."]}}